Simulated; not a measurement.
{"formula": "TlBeGaBr4", "space_group": "P2_1/m", "property": "relaxed structure and formation energy", "method": {"name": "r²SCAN+rVV10", "program": "our DFT code"}, "notes": ["A learned potential took the relaxation's first steps, and DFT finished it. No distortion of lower symmetry was looked for, except any that an order of spins or orbitals brings, so the crystal may be unstable against one.", "The values with spin–orbit coupling rest on a further run, with no atom moved. All the others leave it out. In our tests on six compounds, our DFT code and VASP differed by 0.01 eV per atom on average in the coupling's effect on the formation energy.", "The hull is built from a list of measured and predicted phases of these elements, in the same method. Most of those were relaxed by a learned potential and then loosely by DFT, which in a few left the potential's cell as it was.", "Without spin–orbit coupling, which lowers free atoms of Tl, Pb, Bi and Po, the cohesive energy is too high.", "A label such as Br1 counts that element's sites, in the structure's order.", "Our list of phases has no other structure of this formula, so none was compared.", "Without spin–orbit coupling, the gap in r²SCAN+rVV10 of a halide of Tl or Pb is typically about 10% too narrow.", "With spin–orbit coupling a gap in r²SCAN+rVV10 is usually too narrow, so it needn't be nearer the real one than the gap without."], "values": {"formation_energy_eV_per_atom": -0.924, "energy_above_hull_meV_per_atom": 44, "cohesive_energy_eV_per_atom": 3.1, "band_gap_eV": 3.18, "gap_is_direct": false, "least_direct_gap_eV": 3.29, "density_g_per_cm3": 5.04, "volume_Å3_per_atom": 28.38, "magnetic_order": "none", "formation_energy_with_spin_orbit_eV_per_atom": -0.895, "band_gap_with_spin_orbit_eV": 3.04, "least_direct_gap_with_spin_orbit_eV": 3.15, "dimensions_of_bonding": 3, "is_polar": false, "nearest_neighbours_Å": {"Be–Br": 2.17, "Ga–Br": 2.97, "Tl–Br": 3.34}, "neighbours": {"Tl": "8 Br at 3.34 to 3.60 Å", "Be": "4 Br (2 at 2.17, 1 at 2.19 and 1 at 2.21 Å) [BeBr₄ tetrahedron]", "Ga": "6 Br at 2.97 to 3.41 Å [3 more Br at 3.64 to 3.65 Å]", "Br1": "1 Be at 2.21 Å, 1 Ga at 2.99 Å and 1 Tl at 3.36 Å", "Br2": "1 Be at 2.19 Å, 1 Ga at 2.97 Å and 3 Tl (1 at 3.43 and 2 at 3.60 Å)", "Br3": "1 Be at 2.17 Å, 2 Ga at 3.27 and 3.41 Å and 2 Tl at 3.34 and 3.35 Å"}, "shortest_distances_of_other_pairs_Å": {"Be–Ga": 3.56, "Tl–Be": 3.82}, "lowest_mixture_of_other_formulas": [{"formula": "TlGaBr3", "space_group": "P2_1/c", "share_of_atoms": 0.357, "formation_energy_eV_per_atom": -0.938, "structure_is_from": "Alexandria"}, {"formula": "BeBr2", "space_group": "Ibam", "share_of_atoms": 0.321, "formation_energy_eV_per_atom": -1.137, "structure_is_from": "the Materials Project"}, {"formula": "Tl2BeBr4", "space_group": "P2_1/m", "share_of_atoms": 0.25, "formation_energy_eV_per_atom": -1.071, "structure_is_by_analogy": true}, {"formula": "Ga", "share_of_atoms": 0.071}], "energy_above_that_mixture_meV_per_atom": 44}, "structure": {"cell": {"a": 6.503, "b": 7.036, "c": 9.284, "beta": 110.73}, "sites": [["Tl", "2e", 0.1938, 0.25, 0.4099], ["Be", "2e", 0.6862, 0.25, 0.7867], ["Ga", "2e", 0.2827, 0.25, 0.964], ["Br", "2e", 0.8701, 0.25, 0.037], ["Br", "2e", 0.9154, 0.25, 0.6622], ["Br", "4f", 0.5228, 0.5001, 0.275]], "relaxed_in": "r²SCAN+rVV10", "before_relaxation": {"source": "a calculated one from the Alexandria database", "space_group": "P2_1/m", "cell": {"a": 6.944, "b": 7.278, "c": 9.273, "beta": 109.46}, "sites": [["Tl", "2e", 0.2259, 0.25, 0.4235], ["Be", "2e", 0.7037, 0.25, 0.797], ["Ga", "2e", 0.2625, 0.25, 0.957], ["Br", "2e", 0.883, 0.25, 0.0429], ["Br", "2e", 0.9098, 0.25, 0.66], ["Br", "4f", 0.4954, 0.5076, 0.259]]}}, "notes_on_the_results": {"notes": ["Through its 8 Br, Tl shares faces with 2 Ga, edges with 4 Tl and 3 Be, and corners with 2 Tl, 2 Be and 6 Ga. Through its 4 Br, Be shares edges with 3 Tl and 2 Ga, and corners with 2 Tl and 2 Ga. Through its 6 Br, Ga shares faces with 2 Tl, edges with 2 Be and 2 Ga, and corners with 6 Tl and 2 Be.", "The formation energy is relative to hcp Tl, hcp Be, α-Ga and solid Br₂.", "No moments survive from a start with parallel spins.", "The band gap is indirect, from the zone-boundary point k = (0.5, 0, 0) to a point near k = (0.5, 0.34, 0). The least direct gap lies at a point near k = (0.5, 0.28, 0). Here k is in the reciprocal axes of the conventional cell."], "on_the_method": {"known_error": "On compounds with a large volume per atom in our tests, it missed measured formation enthalpies by 0.06 eV per atom and volumes by 1.7% on average. Its competing phases and elements may have used any of our builds. Put on one zero, their energies agreed within 0.13 meV per atom in nine of ten, but about one magnetic run in fifty ended in another state."}}, "run_times": {"relaxation_and_ground_state": ["The learned potential PET-MAD, first guess at the structure, which DFT may not use (14 atoms): 18 s on 4 vCPUs (Intel Xeon).", "Our DFT code, r²SCAN+rVV10 single point, 2 runs (14 atoms): 12 s (20 k-points) and 18 s (24 k-points, spin-polarised) on 4 vCPUs (Intel Xeon).", "Our DFT code, r²SCAN+rVV10 relaxation, 2 runs (14 atoms): 9 s (96 k-points, 2 steps) and 15 s (24 k-points, 10 steps) on 16 vCPUs (Intel Xeon).", "Our DFT code, r²SCAN+rVV10 single point with band energies, 3 runs (14 atoms, 24 k-points): from 6 s (bands at 42 k-points) to 16 s (bands at 85 k-points) on 16 vCPUs (Intel Xeon), summing to 29 s.", "Our DFT code, r²SCAN+rVV10+SOC single point with band energies, 2 runs (14 atoms, 20 k-points): 19 s (bands at 16 k-points) and 28 s (with a search for the band edges over many further k-points) on 16 vCPUs (Intel Xeon).", "Together these used 30 vCPU-minutes."]}}